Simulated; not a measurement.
{"subject": "A step of wet etching: the Si–Si bond of SiH(SiH₃)₂–SiH₃, attacked in water by H₂O₂, as an oxidant, with 2 further water molecules", "context": "The cluster is a free molecule that stands for one site of silicon, with no lattice to hold it. The etchant is met in peroxide baths. Clusters and etchants are crossed systematically, so this needn't be a workable etch, and one step's rate isn't a film's etch rate.", "cluster_smiles": "[SiH3][SiH:1]([SiH3])[SiH3:2]", "etchant_smiles": "[OH:3][OH:4]", "numbered_atoms": "1 is the centre, 2 leaves it, and 3 or an atom like it attacks, and parts from 4. Protons on N, O, S and halogens are free to move, so the names are of the starting forms.", "total_charge": 0, "method": {"search": "A learned potential (OrbMol-v2), with a correction for the solvent that we fitted to DFT, searched at random for the complexes, intermediates and saddles, with protons passing directly or by way of the other molecules. It kept only paths on which the named etchant breaks the named bond, though a water may bind the centre too, and which leave the cluster's other bonds whole. So an attack by another of the molecules, on another bond or on a capping group may be faster. Most of that search ran on a quicker network that we taught to copy the potential, which then refined the lowest. All structures are closed shells, so no path by way of radicals, or of the solid's own electrons and holes, was searched.", "structures_and_vibrations": "B3LYP-D4 in PySCF, in a C-PCM continuum of water with SMD's radii (but at least 2 Å for metals), then converged the lowest candidates, followed each saddle downhill to both its ends by relaxations in short steps, and gave the vibrations, by differences of its forces. Its basis is def2-SVP on H to F, and def2-TZVP on heavier atoms without the main groups' f functions, with diffuse functions on N, chalcogens and halogens. Every structure, vibration and energy here is from DFT or beyond. ", "energies": "Final energies are single points by PySCF, in the def2-TZVPD basis with density fitting, in SMD's continuum of water at 25 °C, with SMD18's radii for Br and I and at least 2 Å for each metal. Elements past Kr have def2's scalar-relativistic core potentials, and there is no other relativity, no spin–orbit coupling and no counterpoise correction. The second continuum is C-PCM, with 1.2 times the van der Waals radii (1.32 Å for H, and at least 2.4 Å for metals) and no surface tensions. The values in a vacuum are on the same structures. There most ions with two or more negative charges don't bind their last electrons, which only the basis holds in. CCSD(T) is a composite estimate of its basis limit in a vacuum, with ωB97M-V's solvation energy added: Hartree–Fock in quadruple zeta, MP2's correlation extrapolated from triple and quadruple zeta (both by PySCF), and Psi4's DLPNO-CCSD(T) less its local MP2 in triple zeta, with its normal cut-offs, but for a tight one on pairs and looser ones on triples. The bases are jun-cc-pV(n+d)Z for H, B to F and Al to Cl, cc-pwCVnZ for the d block, and aug-cc-pwCVnZ less its highest diffuse shell for the heavier p block, with core potentials from Cu on. The d block's outer cores and the heavier p block's d shells are correlated, and other cores are frozen. On 14 small reactions of ours, the local approximation was 0.014 eV (0.6% of their mean size) from canonical CCSD(T) on average, and at most 0.04 eV (3%), and bound every complex a little too weakly.", "charges_and_bond_orders": "Charges, Wiberg's bond orders (both in intrinsic atomic orbitals) and frontier levels are ωB97M-V's in SMD. Atoms are numbered by their lines in that point's own structure, and angles are in degrees.", "free_energies": "A free energy adds to each method's energy the zero-point and thermal terms of a rigid rotor and harmonic oscillator, with Grimme's free-rotor entropy for soft modes, at 1 mol/L. Each state is the lowest arrangement that was found for it, with no symmetry number or entropy of conformers, so values are for one bond. Changes of conformer and of hydrogen bonds, the moves of protons away from an intermediate's centre or within the reactants' and products' complexes, and a metal's uptake of water are all taken to be fast.", "barriers_and_rates": "The barrier is the largest rise in free energy along the path, from the separate reactants, their complex, or any intermediate that is reached before that rise's top. B3LYP-D4, with estimated thermal terms, judges which minima off the path are so reached. But where such a minimum seemed deep enough to raise the barrier, and its way in lay within about 30 kJ/mol of that top, ωB97M-V at 25 °C settles it for all methods. Every method's barrier is along the path that is lowest by ωB97M-V, which needn't be its own lowest. Rates are Eyring's, with no tunnelling or recrossing. The continuum is that of pure water at 25 °C at every temperature, which is a rough stand-in for a hot or concentrated bath, and its own entropy is counted in the energy. Bringing molecules together costs a gas's entropy here, so a barrier from the separate reactants probably grows too fast with temperature, by roughly 15 kJ/mol in 100 K, and these rates give no reliable activation energy."}, "known_errors": "These calculations missed their check against measurements, in every method. On 31 measured rates of molecules in water, ωB97M-V's barriers are 13 kJ/mol (17%) off on average, which is over a hundredfold in rate. It orders 49 of 53 clearly different pairs of molecules' rates rightly, but its differences are about as far off as the measured ones are large. Against 19 etch rates of Si, Ge and their compounds, each taken as one site's barrier, it's 27 kJ/mol (30%) off, and orders only 16 of 21 clear pairs rightly, so it doesn't predict selectivities. Its 22 activation energies are 30 kJ/mol (51%) too low on average. No molecule tested an oxidation, fluoride's attack on Si, or any bond of Si or Ge but Si–O, and nothing tested HfO₂, ZrO₂, a low-k film or any III–V compound but AlN. For Si–Si and Si–H bonds, ωB97M-V's barriers are 4 kJ/mol (5%) off on average against five etch rates of silicon, in baths with no oxidant. In our oxidations by peroxides, ωB97M-V is on average 14 kJ/mol (about 12% of the barrier) above CCSD(T) at 100 highest saddles whose O–O is over 1.7 Å, by up to 49, but on average level with it at 292 shorter ones. So a barrier with a long O–O is probably too high, and its choice between two mechanisms with unlike O–O lengths is unreliable. The products' complex is the lowest oxidised form that was found, which may lie further steps beyond the last saddle. In our own tests, three new searches in place of the one, with an earlier and less thorough way of following them up, moved 102 barriers by 4 kJ/mol (6%) on average, 13 of them by over 10, and by at most 26. Converging and vibrating the structures again in a triple-zeta basis on every atom moved 21 smaller cases' barriers by 1.2 kJ/mol (1.4%) on average, and by at most 4. The forces leave out the grid's response. Adding it, on a finer grid, moved 34 structures' free energies by 0.3 kJ/mol on average (0.4% of a typical barrier), and by at most 3.", "separate_reactants": {"about": "The zero of every level is the cluster alone at 1 mol/L, and the etchant together with its waters at 1 mol/L, each in the continuum. The etchant's waters are arranged as in a further search, for forms with fewer hydrogen bonds, whose softer vibrations lower the free energy. ", "cluster": {"centre": "Si2", "centre's_charge": -0.0, "centre's_neighbours": [{"atoms": "Si2–Si4", "group": "SiH₃, which leaves", "length_ang": 2.346, "bond_order": 1.0, "charge": 0.41}, {"atoms": "Si2–Si1", "group": "SiH₃", "length_ang": 2.346, "bond_order": 1.0, "charge": 0.41, "angle_from_the_leaving_atom": 110}, {"atoms": "Si2–Si3", "group": "SiH₃", "length_ang": 2.346, "bond_order": 1.0, "charge": 0.41, "angle_from_the_leaving_atom": 110}, {"atoms": "Si2–H8", "group": "H", "length_ang": 1.491, "bond_order": 0.96, "charge": -0.09, "angle_from_the_leaving_atom": 109}], "highest_filled_eV": -9.767, "lowest_empty_eV": 1.078}, "etchant_with_its_waters": {"molecules": "H₂O₂ + 2 H₂O", "highest_filled_eV": -10.592, "imaginary_modes_counted_as_real_per_cm": ["34i"]}}, "mechanism": "oxidation in several steps", "lowest_path_found": [{"point": "the reactants' complex", "molecules": "Si₄H₁₀ + H₂O₂ + 2 H₂O", "free_energy_at_25_C_kJ_per_mol": {"ωB97M-V": 35.0, "PBE0-D3(BJ)": 33.5, "r²SCAN-D4": 33.1, "LC-ωPBE-D3(BJ)": 36.4, "CCSD(T)": 38.7, "ωB97M-V in C-PCM": 42.0}, "energy_without_thermal_terms_by_ωB97M-V_kJ_per_mol": -22.3, "centre": "Si2", "centre's_charge": -0.0, "centre's_neighbours": [{"atoms": "Si2–Si4", "group": "SiH₃, which leaves", "length_ang": 2.347, "bond_order": 1.0, "charge": 0.41}, {"atoms": "Si2–Si1", "group": "SiH₃", "length_ang": 2.346, "bond_order": 1.0, "charge": 0.41, "angle_from_the_leaving_atom": 110}, {"atoms": "Si2–Si3", "group": "SiH₃", "length_ang": 2.347, "bond_order": 1.0, "charge": 0.42, "angle_from_the_leaving_atom": 109}, {"atoms": "Si2–H12", "group": "H", "length_ang": 1.489, "bond_order": 0.95, "charge": -0.1, "angle_from_the_leaving_atom": 110}]}, {"point": "saddle 1", "what": "Between the two ends of its descents, Si4–O5 forms.", "unstable_mode_per_cm": "77i", "that_mode_mostly_changes": ["Si4–O5"], "free_energy_at_25_C_kJ_per_mol": {"ωB97M-V": 129.1, "PBE0-D3(BJ)": 132.8, "r²SCAN-D4": 125.9, "LC-ωPBE-D3(BJ)": 137.9, "CCSD(T)": 141.3, "ωB97M-V in C-PCM": 138.7}, "energy_without_thermal_terms_by_ωB97M-V_kJ_per_mol": 71.1, "centre": "Si2", "centre's_charge": 0.0, "centre's_neighbours": [{"atoms": "Si2–Si4", "group": "SiH₃(O), which leaves", "length_ang": 2.349, "bond_order": 0.97, "charge": 0.47}, {"atoms": "Si2–Si1", "group": "SiH₃", "length_ang": 2.345, "bond_order": 1.0, "charge": 0.41, "angle_from_the_leaving_atom": 111}, {"atoms": "Si2–Si3", "group": "SiH₃", "length_ang": 2.345, "bond_order": 1.0, "charge": 0.41, "angle_from_the_leaving_atom": 112}, {"atoms": "Si2–H12", "group": "H", "length_ang": 1.494, "bond_order": 0.95, "charge": -0.11, "angle_from_the_leaving_atom": 110}], "other_changing_bonds": [{"atoms": "Si4–O5", "length_ang": 2.406, "bond_order": 0.14}], "other_imaginary_modes_counted_as_real_per_cm": ["45i"]}, {"point": "intermediate 1", "what": "an intermediate with the bond whole", "molecules": "Si₄H₁₂O₂ + 2 H₂O", "free_energy_at_25_C_kJ_per_mol": {"ωB97M-V": 118.0, "PBE0-D3(BJ)": 116.5, "r²SCAN-D4": 103.5, "LC-ωPBE-D3(BJ)": 128.8, "CCSD(T)": 129.5, "ωB97M-V in C-PCM": 125.0}, "energy_without_thermal_terms_by_ωB97M-V_kJ_per_mol": 61.5, "centre": "Si2", "centre's_charge": -0.02, "centre's_neighbours": [{"atoms": "Si2–Si4", "group": "SiH₃(O), which leaves", "length_ang": 2.385, "bond_order": 0.88, "charge": 0.56}, {"atoms": "Si2–Si1", "group": "SiH₃", "length_ang": 2.344, "bond_order": 1.01, "charge": 0.4, "angle_from_the_leaving_atom": 105}, {"atoms": "Si2–Si3", "group": "SiH₃", "length_ang": 2.343, "bond_order": 0.99, "charge": 0.4, "angle_from_the_leaving_atom": 118}, {"atoms": "Si2–H12", "group": "H", "length_ang": 1.495, "bond_order": 0.94, "charge": -0.12, "angle_from_the_leaving_atom": 110}]}, {"point": "saddle 2", "what": "Between the two ends of its descents, Si2–O6 forms, Si2–Si4 breaks, O5–O6 breaks and H23 moves from O8 to O5.", "unstable_mode_per_cm": "477i", "that_mode_mostly_changes": ["O5–H23", "O5–O6", "O8–H23", "Si2–O6"], "free_energy_at_25_C_kJ_per_mol": {"ωB97M-V": 136.6, "PBE0-D3(BJ)": 124.0, "r²SCAN-D4": 96.7, "LC-ωPBE-D3(BJ)": 156.8, "CCSD(T)": 144.2, "ωB97M-V in C-PCM": 146.5}, "energy_without_thermal_terms_by_ωB97M-V_kJ_per_mol": 78.0, "centre": "Si2", "centre's_charge": -0.01, "centre's_neighbours": [{"atoms": "Si2–Si4", "group": "SiH₃(O), which leaves", "length_ang": 2.44, "bond_order": 0.75, "charge": 0.67}, {"atoms": "Si2–Si1", "group": "SiH₃", "length_ang": 2.339, "bond_order": 0.99, "charge": 0.4, "angle_from_the_leaving_atom": 123}, {"atoms": "Si2–Si3", "group": "SiH₃", "length_ang": 2.346, "bond_order": 1.0, "charge": 0.39, "angle_from_the_leaving_atom": 105}, {"atoms": "Si2–O6", "group": "O(O)(Si)", "length_ang": 2.572, "bond_order": 0.14, "charge": -0.58, "hydrogen_bonds_accepted": 0, "angle_from_the_leaving_atom": 42}, {"atoms": "Si2–H12", "group": "H", "length_ang": 1.497, "bond_order": 0.94, "charge": -0.12, "angle_from_the_leaving_atom": 106}], "other_changing_bonds": [{"atoms": "Si4–O6", "length_ang": 1.812, "bond_order": 0.45}, {"atoms": "O5–O6", "length_ang": 1.6, "bond_order": 0.82}, {"atoms": "O5–H23", "length_ang": 1.343, "bond_order": 0.3}, {"atoms": "O8–H23", "length_ang": 1.104, "bond_order": 0.53}]}, {"point": "the products' complex", "molecules": "Si₄H₁₀O + 3 H₂O", "free_energy_at_25_C_kJ_per_mol": {"ωB97M-V": -448.1, "PBE0-D3(BJ)": -424.7, "r²SCAN-D4": -435.3, "LC-ωPBE-D3(BJ)": -437.6, "CCSD(T)": -452.7, "ωB97M-V in C-PCM": -444.9}, "energy_without_thermal_terms_by_ωB97M-V_kJ_per_mol": -507.9, "centre": "Si2", "centre's_charge": 0.65, "centre's_neighbours": [{"atoms": "Si2–Si4", "group": "SiH₃(O), which leaves", "length_ang": 3.107, "bond_order": 0, "charge": 1.02}, {"atoms": "Si2–Si1", "group": "SiH₃", "length_ang": 2.35, "bond_order": 0.97, "charge": 0.37}, {"atoms": "Si2–Si3", "group": "SiH₃", "length_ang": 2.35, "bond_order": 0.97, "charge": 0.38}, {"atoms": "Si2–O5", "group": "O(Si)", "length_ang": 1.676, "bond_order": 0.69, "charge": -1.0, "hydrogen_bonds_accepted": 1}, {"atoms": "Si2–H12", "group": "H", "length_ang": 1.49, "bond_order": 0.92, "charge": -0.14}]}], "barrier": {"at_25_C_kJ_per_mol": {"ωB97M-V": 136.6, "PBE0-D3(BJ)": 132.8, "r²SCAN-D4": 125.9, "LC-ωPBE-D3(BJ)": 156.8, "CCSD(T)": 144.2, "ωB97M-V in C-PCM": 146.5}, "range_over_the_methods_kJ_per_mol": 30.9, "that_range_as_percent_of_ωB97M-V's_barrier": 23, "by_ωB97M-V_it_runs": "from the separate reactants to saddle 2", "its_parts_by_ωB97M-V_kJ_per_mol": {"energy_in_a_vacuum": 84.0, "the_continuum": -6.1, "zero_point_energy": 0.6, "thermal_enthalpy": -5.5, "minus_T_times_entropy": 63.6}, "the_same_rise_by_the_structures'_B3LYP-D4_kJ_per_mol": 138.3}, "rates": [{"celsius": 25, "barrier_by_ωB97M-V_kJ_per_mol": 136.6, "log10_of_the_rate_per_second_with_1_mol_per_L_of_etchant": {"ωB97M-V": -11.1, "PBE0-D3(BJ)": -10.5, "r²SCAN-D4": -9.3, "LC-ωPBE-D3(BJ)": -14.7, "CCSD(T)": -12.5, "ωB97M-V in C-PCM": -12.9}, "log10_of_the_dilute_rate_constant_from_the_separate_reactants_by_ωB97M-V_L_per_mol_s": -11.1}, {"celsius": 80, "barrier_by_ωB97M-V_kJ_per_mol": 148.1, "log10_of_the_rate_per_second_with_1_mol_per_L_of_etchant": {"ωB97M-V": -9.0, "PBE0-D3(BJ)": -8.3, "r²SCAN-D4": -7.3, "LC-ωPBE-D3(BJ)": -12.0, "CCSD(T)": -10.2, "ωB97M-V in C-PCM": -10.5}}], "another_path": {"mechanism": "oxidation in one step", "points": ["the reactants' complex", {"point": "saddle 3", "what": "Between the two ends of its descents, Si2–O5 forms, Si4–O5 forms, Si2–Si4 breaks, O5–O6 breaks, H21 moves from O5 to O7, H22 moves from O8 to O6 and H23 moves from O7 to O8.", "unstable_mode_per_cm": "513i", "that_mode_mostly_changes": ["O5–O6", "O6–H22", "Si2–O5"], "free_energy_at_25_C_kJ_per_mol": {"ωB97M-V": 143.0, "PBE0-D3(BJ)": 129.3, "r²SCAN-D4": 97.8, "LC-ωPBE-D3(BJ)": 163.6, "CCSD(T)": 148.0, "ωB97M-V in C-PCM": 150.4}, "energy_without_thermal_terms_by_ωB97M-V_kJ_per_mol": 82.5, "centre": "Si2", "centre's_charge": -0.04, "centre's_neighbours": [{"atoms": "Si2–Si4", "group": "SiH₃(O), which leaves", "length_ang": 2.447, "bond_order": 0.74, "charge": 0.65}, {"atoms": "Si2–Si1", "group": "SiH₃", "length_ang": 2.346, "bond_order": 0.99, "charge": 0.4, "angle_from_the_leaving_atom": 104}, {"atoms": "Si2–Si3", "group": "SiH₃", "length_ang": 2.346, "bond_order": 0.99, "charge": 0.39, "angle_from_the_leaving_atom": 106}, {"atoms": "Si2–O5", "group": "O(O)(Si)", "length_ang": 2.614, "bond_order": 0.15, "charge": -0.56, "hydrogen_bonds_accepted": 1, "angle_from_the_leaving_atom": 42}, {"atoms": "Si2–H12", "group": "H", "length_ang": 1.494, "bond_order": 0.94, "charge": -0.12, "angle_from_the_leaving_atom": 125}], "other_changing_bonds": [{"atoms": "Si4–O5", "length_ang": 1.818, "bond_order": 0.44}, {"atoms": "O5–O6", "length_ang": 1.615, "bond_order": 0.81}, {"atoms": "O6–H22", "length_ang": 1.381, "bond_order": 0.28}, {"atoms": "O7–H23", "length_ang": 1.53, "bond_order": 0.19}, {"atoms": "O8–H22", "length_ang": 1.088, "bond_order": 0.56}, {"atoms": "O8–H23", "length_ang": 1.034, "bond_order": 0.64}]}, "the products' complex"], "barrier_at_25_C_kJ_per_mol": {"ωB97M-V": 143.0, "PBE0-D3(BJ)": 129.3, "r²SCAN-D4": 97.8, "LC-ωPBE-D3(BJ)": 163.6, "CCSD(T)": 148.0, "ωB97M-V in C-PCM": 150.4}}, "net_reaction": {"about": "That bond's reaction with the neutral reagent, between separate molecules in the continuum with no explicit water, each at 1 mol/L but for water, which is pure. The path's own products may differ from these, as by taking up water. Against eight measured equilibria, ωB97M-V's net reactions are 28 kJ/mol (109%) too favourable for the four in which HF replaces a borate's OH, and 6 (47%) off on average for the rest.", "smiles": "OO + [SiH3][SiH]([SiH3])[SiH3] >> O + [SiH3]O[SiH]([SiH3])[SiH3]", "free_energy_at_25_C_kJ_per_mol": {"ωB97M-V": -477.9, "PBE0-D3(BJ)": -451.6, "r²SCAN-D4": -464.6, "LC-ωPBE-D3(BJ)": -467.2, "CCSD(T)": -485.8, "ωB97M-V in C-PCM": -480.0}, "energy_without_thermal_terms_by_ωB97M-V_kJ_per_mol": -492.1}, "other_saddles_or_held_points": {"about": "These are the structures' own B3LYP-D4 energies, with no thermal terms, above the reactants' complex. None is on the paths above.", "list": [{"between": ["an adduct", "a side reaction's product"], "is_a_saddle": true, "energy_kJ_per_mol": 100.5, "changing_bonds_ang": ["Si–Si 2.40", "Si–O 1.86", "Si–O 2.66", "O–O 1.58"]}, {"between": ["the products' complex", "an adduct"], "is_a_saddle": true, "energy_kJ_per_mol": 100.6, "changing_bonds_ang": ["Si–Si 2.40", "Si–O 1.86", "Si–O 2.66", "O–O 1.58"]}]}, "starts_in_the_search": 8109, "series": ["Si–SiH₃, with H or SiH₃ on the centre, in which what changes is the number of SiH₃ groups on the centre", "SiH–SiH₃, with SiH₃ or GeH₃ on the centre, in which what changes is the number of GeH₃ groups on the centre", "MH with three M′H₃ groups, one of which leaves, in which what changes is the elements M and M′", "SiH–SiH₃, with SiH₃ or OSiH₃ on the centre, in which what changes is the number of OSiH₃ groups on the centre", "SiH(SiH₃)₂–SiH₃ with each etchant"], "structures_ang": {"the separate cluster": ["Si -0.854 -2.035 -0.219", "Si -0.554 0.232 0.304", "Si -0.176 1.452 -1.663", "Si 1.281 0.477 1.745", "H 0.366 -2.557 -0.890", "H -1.093 -2.835 1.012", "H -2.010 -2.222 -1.136", "H -1.780 0.748 0.977", "H 1.048 0.942 -2.337", "H 0.017 2.896 -1.365", "H -1.322 1.314 -2.602", "H 1.491 1.907 2.096", "H 1.077 -0.292 3.001", "H 2.510 -0.028 1.078"], "the reactants' complex": ["Si -1.242 -1.879 -0.896", "Si -0.559 0.359 -1.071", "Si -1.847 1.448 -2.703", "Si 1.708 0.478 -1.663", "O 0.722 1.663 2.575", "O 1.989 1.257 2.021", "O -0.827 -0.728 2.902", "O 1.669 -1.418 1.976", "H -2.623 -1.969 -0.352", "H -1.225 -2.509 -2.243", "H -0.331 -2.648 -0.009", "H -0.773 1.040 0.236", "H -1.659 0.778 -4.017", "H -1.439 2.872 -2.839", "H -3.293 1.405 -2.356", "H 1.866 0.052 -3.080", "H 2.215 1.869 -1.535", "H 2.539 -0.415 -0.815", "H 0.270 2.058 1.806", "H -1.004 -0.933 3.833", "H -0.415 0.161 2.911", "H 0.732 -1.401 2.283", "H 1.639 -1.800 1.085", "H 1.890 0.263 1.951"], "saddle 1": ["Si -2.855 0.221 1.685", "Si -0.659 -0.496 2.086", "Si -0.222 -2.357 0.728", "Si 0.888 1.230 1.707", "O 0.052 0.662 -0.476", "O 1.003 1.160 -1.481", "O -0.324 1.242 -3.665", "O 2.730 -0.716 -1.694", "H -3.162 1.464 2.445", "H -3.848 -0.812 2.092", "H -3.060 0.506 0.241", "H -0.603 -0.928 3.516", "H -1.024 -2.322 -0.522", "H 1.218 -2.422 0.351", "H -0.547 -3.632 1.429", "H 0.362 2.553 1.288", "H 2.159 0.848 1.042", "H 1.369 1.542 3.113", "H -0.888 0.456 -3.751", "H 0.472 1.194 -2.362", "H -0.939 1.993 -3.679", "H 1.713 0.420 -1.576", "H 3.626 -0.405 -1.483", "H 2.540 -1.402 -1.032"], "intermediate 1": ["Si -2.886 0.781 -0.325", "Si -1.640 -0.305 1.338", "Si -1.140 -2.441 0.515", "Si 0.180 1.159 1.817", "O 0.859 0.072 0.339", "O 2.081 0.619 -0.309", "O 3.375 -1.457 -0.970", "O 1.032 1.683 -2.354", "H -3.319 2.137 0.113", "H -4.108 0.036 -0.740", "H -2.035 0.956 -1.537", "H -2.517 -0.460 2.539", "H -2.316 -3.356 0.586", "H -0.720 -2.372 -0.910", "H -0.040 -3.088 1.283", "H 0.382 2.380 0.976", "H 1.363 0.778 2.647", "H -0.585 1.879 2.954", "H 3.732 -1.904 -0.184", "H 1.705 1.072 -1.166", "H 2.788 -2.111 -1.385", "H 2.614 -0.229 -0.589", "H 0.075 1.519 -2.291", "H 1.121 2.651 -2.346"], "saddle 2": ["Si -2.637 -0.984 -0.677", "Si -1.693 0.997 0.130", "Si -1.361 0.729 2.437", "Si 0.421 1.892 -0.697", "O 1.440 -0.280 -2.308", "O 0.216 0.244 -1.420", "O 2.286 -0.776 1.393", "O 2.152 -2.072 -0.809", "H -3.972 -1.286 -0.083", "H -1.747 -2.136 -0.366", "H -2.819 -0.936 -2.154", "H -2.699 2.095 -0.027", "H -2.633 0.532 3.187", "H -0.510 -0.468 2.692", "H -0.666 1.904 3.033", "H 0.690 2.574 -2.003", "H 1.696 1.578 0.035", "H 0.108 3.179 0.099", "H 0.958 -0.616 -3.085", "H 2.222 -1.602 0.104", "H 3.038 -2.401 -1.042", "H 2.100 0.138 1.108", "H 1.854 -1.301 -1.540", "H 1.555 -1.003 1.992"], "the products' complex": ["Si -1.170 -1.424 1.464", "Si 0.234 0.457 1.585", "Si 2.433 -0.116 2.185", "Si -0.229 2.629 -0.587", "O 0.285 1.199 0.082", "O -2.674 0.250 -2.017", "O 1.518 -0.512 -1.822", "O -0.832 -1.758 -2.509", "H -2.505 -1.043 0.930", "H -1.338 -1.999 2.825", "H -0.579 -2.459 0.577", "H -0.326 1.432 2.562", "H 3.005 -1.033 1.164", "H 2.429 -0.807 3.502", "H 3.291 1.094 2.274", "H -0.063 2.513 -2.051", "H 0.602 3.741 -0.065", "H -1.647 2.869 -0.233", "H 1.172 0.116 -1.155", "H -2.021 -0.477 -2.145", "H 2.158 -1.058 -1.340", "H -2.825 0.279 -1.061", "H -0.964 -2.510 -1.912", "H 0.046 -1.382 -2.253"], "saddle 3": ["Si -2.776 0.144 2.255", "Si -0.883 -0.498 1.027", "Si 0.531 -1.705 2.457", "Si 0.277 1.606 0.561", "O -0.029 0.832 -1.055", "O 0.429 1.726 -2.320", "O 1.521 -1.382 -1.651", "O 1.856 0.183 -3.604", "H -2.398 1.053 3.370", "H -3.478 -1.030 2.847", "H -3.756 0.863 1.395", "H -1.355 -1.461 -0.012", "H -0.161 -2.867 3.082", "H 1.711 -2.234 1.719", "H 1.036 -0.839 3.557", "H -0.462 2.867 0.243", "H 1.755 1.738 0.366", "H 0.289 1.784 2.094", "H 0.977 -2.171 -1.799", "H -0.439 1.886 -2.731", "H 0.900 -0.690 -1.308", "H 1.199 0.904 -3.120", "H 1.812 -0.606 -2.937", "H 1.442 -0.105 -4.437"]}, "run_times": ["search by a learned potential (OrbMol-v2) plus a model of solvation (24 atoms): 761 s on 32 vCPUs (AMD EPYC).", "convergence of saddles, with the descents to their ends, by B3LYP-D4 in C-PCM water, in PySCF, 5 runs (24 atoms): 407 to 1,004 s each on 8 vCPUs (AMD EPYC, Intel Xeon).", "relaxation of the lowest candidates by B3LYP-D4 in C-PCM water, in PySCF, 4 runs (24 atoms): 257 to 625 s each on 8 vCPUs (AMD EPYC, Intel Xeon).", "vibrations by B3LYP-D4 in C-PCM water, in PySCF, 9 runs (14 to 24 atoms): 98 to 693 s each on 16 vCPUs (AMD EPYC, Intel Xeon).", "def2-TZVPD single points in PySCF, in four functionals in SMD water, and in ωB97M-V also in C-PCM and a vacuum, 12 runs (3 to 24 atoms): 18 to 771 s each on 4 vCPUs (AMD EPYC, Intel Xeon).", "search by a learned potential (OrbMol-v2) plus a model of solvation, 4 runs (10 to 15 atoms): 27 to 209 s each on 16 vCPUs (AMD EPYC).", "relaxation of the lowest candidates by B3LYP-D4 in C-PCM water, in PySCF, 5 runs (3 to 15 atoms): 17 to 197 s each on 4 vCPUs (AMD EPYC).", "vibrations by B3LYP-D4 in C-PCM water, in PySCF, 3 runs (3 to 10 atoms): 7 to 85 s each on 4 vCPUs (AMD EPYC).", "search by a learned potential (OrbMol-v2) plus a model of solvation, 2 runs (3 to 4 atoms): 10 to 60 s each on 4 vCPUs (AMD EPYC)."]}